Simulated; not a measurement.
{"formula": "La3Ag2", "space_group": "P4/mmm", "property": "orbital make-up of the electronic states", "method": {"name": "r²SCAN, with Löwdin's projections of the states", "program": "our DFT code", "known_error": "In our tests on 61 crystals, our DFT code and VASP agreed within 0.05 eV on a centre and 1 point on a share nine times in ten, but another choice of orbitals often changes a share by 10 to 60% of itself, and typically moves a centre by 0.1 eV, or by 0.3 for an early metal's d and 0.7 for a metal's p."}, "notes": ["Our DFT code projects the states on free atoms' orbitals, made orthogonal by Löwdin's method, and our own script averages over energy, so counts and shares are approximate.", "A shell's centre is the mean energy of the middle 80% of its filled states, over all its element's atoms, and its marks are the means around their 10% and 90% points. Its count includes its share of the bonds, so a formally empty shell has one too.", "Energies are from the Fermi level, and states are counted down to −12 eV, or −17 for La 5d. A shell may have gaps between its marks, so its centre is a mean and needn't be a level. Weight in a distant band can pull a mark far out, and the centre too.", "Densities of states are of both spins, and are converged to about 5%, except beside narrow peaks and in dips. Those at the Fermi level are averaged over about 0.1 eV, so beside a steep edge they take in its tail.", "The rest of the states lies in shells that aren't named, such as most elements' outer s, or in no orbital, as between the atoms. Most metals' empty p shells aren't projected on, so their neighbours' counts and shares take in part of that weight.", "The d shell of La is wide enough to take in part of the neighbours' states, so its weight in the filled states and at the Fermi level can be too high.", "The f shell of La is empty in the free atom, so its count is mixed in from other states, and its weight in the filled states and at the Fermi level depends much on the projection.", "The remaining notes are on the crystal's structure and ground state.", "r²SCAN can give a metal moments that are too large, or that the real one lacks, and can choose the wrong order."], "structure": {"cell": {"a": 3.832, "c": 20.391}, "sites": [["La", "1a", 0, 0, 0], ["La", "1d", 0.5, 0.5, 0.5], ["La", "2g", 0, 0, 0.1856], ["La", "2g", 0, 0, 0.3708], ["Ag", "2h", 0.5, 0.5, 0.0931], ["Ag", "2h", 0.5, 0.5, 0.279]], "relaxed_in": "r²SCAN", "starting_structure": "a calculated one from the Alexandria database"}, "values": {"filled_shells": {"La 5d": {"electrons_per_atom": 2.3, "centre_eV": -1.32, "lower_mark_eV": -4.1, "upper_mark_eV": -0.2}, "La 4f": {"electrons_per_atom": 0.1, "centre_eV": -1.14, "lower_mark_eV": -4.7, "upper_mark_eV": -0.1}, "Ag 4d": {"electrons_per_atom": 9.7, "centre_eV": -5.04, "lower_mark_eV": -5.3, "upper_mark_eV": -4.7}}, "states_at_the_fermi_level_per_eV_per_atom": 0.91, "mean_states_per_eV_per_atom_in_ranges_from_the_fermi_level": {"−1.5 to 0 eV": 0.84, "−0.3 to 0 eV": 0.96, "0 to 0.3 eV": 1.04, "0 to 1.5 eV": 1.41}, "shares_at_the_fermi_level_percent": {"La 5d": 71, "La 4f": 8, "Ag 4d": 3, "the rest": 18}, "states_at_the_fermi_level_per_eV_per_atom_of_its_element": {"La 5d": 1.07, "La 4f": 0.12, "Ag 4d": 0.068}}, "ground_state": {"method": "r²SCAN", "program": "our DFT code", "energy_above_hull_meV_per_atom": 4, "magnetic_order": "antiferromagnetic"}, "notes_on_the_results": {"notes": ["Within 1.5 eV of the Fermi level the density of states, per eV and atom and averaged over about 0.1 eV, is highest (3.31) at the upper end of that range. Within 1.5 eV of the Fermi level it is lowest (0.43) at the lower end of that range."]}, "run_times": {"this_property": ["Our DFT code, r²SCAN single point with density of states, 4 runs (40 atoms, 1,377-point k-mesh for the density of states, spin-polarised): from 27 min (225 k-points) to 76 min (686 k-points) on 32 vCPUs, summing to 3.1 h."]}}